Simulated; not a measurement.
{"formula": "GeBr2", "space_group": "P2_1/c", "property": "band gap", "method": {"name": "HSE06, without phonons or spin–orbit coupling, but for the values that name the coupling", "program": "dft", "known_error": "In our tests on 31 oxides and halides of Zn, Cd, Ga, In, Ge, Sn or Sb, HSE06's gap was nearly always narrower than the measured one, by 0.55 eV on average."}, "notes": ["HSE06's band edges were sought on its k-mesh, at points where the ground state's bands lie at or near their edges, and where its own levels pointed to a narrower gap. So a place that symmetry doesn't fix is usually taken from those bands, and is only rough.", "Coordinates of k are in the reciprocal axes of the conventional cell."], "structure": {"cell": {"a": 11.691, "b": 9.024, "c": 6.934, "beta": 102.36}, "sites": [["Ge", "4e", 0.0103, 0.1286, 0.2738], ["Ge", "4e", 0.4519, 0.155, 0.7144], ["Br", "4e", 0.1141, 0.6674, 0.603], ["Br", "4e", 0.1398, 0.0605, 0.678], ["Br", "4e", 0.3375, 0.1204, 0.2629], ["Br", "4e", 0.4019, 0.7017, 0.4411]], "relaxed_in": "r²SCAN+rVV10", "starting_structure": "a measured one from the Crystallography Open Database"}, "values": {"band_gap_eV": 3.47, "gap_type": "indirect", "valence_top_at": "near k = (0, 0.33, 0)", "conduction_bottom_at": "Γ", "least_direct_gap_eV": 3.52, "least_direct_gap_at": "Γ", "band_gap_with_spin_orbit_eV": 3.44}, "ground_state": {"method": "r²SCAN+rVV10", "program": "dft", "energy_above_hull_meV_per_atom": 0, "band_gap_eV": 2.95, "magnetic_order": "none"}, "notes_on_the_results": {"notes": ["At their nearest, the two edges' k-points lie 0.23 Å⁻¹ apart.", "The gap with spin–orbit coupling is HSE06's, less the 0.03 eV that the coupling takes from the gap in r²SCAN on this structure."]}, "run_times": {"this_property": ["HSE06 single point with band energies (24 atoms, 16 k-points, bands at 5 k-points): 53 s on 32 vCPUs (AMD EPYC).", "r²SCAN single point (24 atoms, 16 k-points): 21 s on 4 vCPUs (AMD EPYC).", "r²SCAN single point (24 atoms, 60 k-points): 15 s on 16 vCPUs (AMD EPYC).", "r²SCAN single point with band energies, 2 runs (24 atoms, 16 k-points): 10 s (bands at 14 k-points) and 21 s (bands at 47 k-points) on 16 vCPUs (AMD EPYC).", "r²SCAN+SOC single point with band energies (24 atoms, 16 k-points, with a search for the band edges over many further k-points): 29 s on 16 vCPUs (AMD EPYC).", "Together these used 50 vCPU-minutes.", "Of these, the runs added for a study of the band edges with spin–orbit coupling (methods run: r²SCAN, r²SCAN+SOC) used 21 vCPU-minutes.", "A calculation may also rest on runs that weren't added for it."]}}